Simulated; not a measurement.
{"formula": "Hf2ZrNbN", "space_group": "P4/mmm", "property": "optical response and colour of a metal", "method": {"name": "r²SCAN", "program": "dft", "known_error": "In our tests on 21 metals, its reflectance near 633 nm missed the measured one by 4 percentage points in the median, but by 19 to 28 in copper, TiN and AuAl₂, and in an earlier test by 38 in VN."}, "notes": ["The spectrum is that of independent particles, without local fields or spin–orbit coupling. The free electrons' damping isn't calculated, but taken as 0.1 eV. The transitions between bands are smeared by 0.1 eV, and their lifetimes, which would smooth peaks and dips, are left out.", "A reflectance is a flat surface's at normal incidence, and the colour is that of its mirror reflection in daylight. They and ε are means over polarisations. The film is free-standing and has that mean ε, and the sunlight is AM1.5G. The sphere is far smaller than the wavelength, and a value for a range is a mean over photon energy. The dip is the lowest clear local minimum from 390 to 750 nm, and its place is only rough.", "The lowest plasmon is taken as the first energy at which ε₁ rises through zero with an ε₂ under 2, or under 5 if that zero is sharp. The strongest peak of energy loss can lie far higher. Over 8 eV ε₁ often grazes zero, so the plasmon can be many eV wide, and another zero could have counted. Its energy hasn't been tested against measurement."], "values": {"unscreened_plasma_energy_of_free_electrons_eV": 4.62, "least_unscreened_plasma_energy_over_polarisations_eV": 4.48, "polarisation_of_plasmon_and_onset": "none, as they are those of the mean ε", "lowest_plasmon_eV": 18.68, "interband_onset_eV": null, "reflectance_percent": {"450 nm": 48, "550 nm": 54, "633 nm": 56, "650 nm": 57}, "permittivity_at_633_nm": {"ε1": -2.4, "ε2": 20}, "dip_in_reflectance": {"wavelength_nm": 450, "reflectance_percent": 48}, "interband_ε2": {"0.5 eV": 22, "0.75 eV": 31, "1 eV": 36, "1.25 eV": 35, "1.5 eV": 33, "2 eV": 20, "3 eV": 16, "5 eV": 7.3}, "plasmonic_quality_−ε1/ε2_at_633_nm": 0.12, "colour_CIELAB": {"L*": 78, "a*": 2, "b*": 5, "C*": 5}, "sunlight_absorbed_by_an_opaque_piece_percent": 42, "daylight_through_a_10_nm_film_percent": 25, "width_of_hyperbolic_range_eV": 0.0, "absorption_of_a_small_sphere_in_water_um2_per_um3": {"400 to 700 nm": 15, "700 to 1350 nm": 4.3}, "mean_interband_ε2_from_800_to_2500_nm": 33}, "structure": {"cell": {"a": 4.425, "c": 4.541}, "sites": [["Hf", "2e", 0, 0.5, 0.5], ["Zr", "1a", 0, 0, 0], ["Nb", "1c", 0.5, 0.5, 0], ["N", "1b", 0, 0, 0.5]], "relaxed_in": "r²SCAN", "starting_structure": "a calculated one from the Alexandria database"}, "ground_state": {"method": "r²SCAN", "program": "dft", "energy_above_hull_meV_per_atom": 72, "magnetic_order": "none"}, "notes_on_the_results": {"notes": ["The free electrons' plasma energy is 4.62 eV (4.7 across c and 4.5 along c). The mean ε₁ first rises through zero at 0.74 eV, but with an ε₂ of 36 that is too damped to count as a plasmon. The lowest zero that is sharp, or has little loss, is the plasmon at 18.68 eV.", "Up to 8 eV, the mean ε₂ of the transitions between bands has a local peak of 36 at 1.0 eV. It is already over 1 at 0.3 eV, the lowest energy that is looked at, so no onset is given. A clear window, in which it stays under 1 just above the plasmon, is looked for only where the plasmon lies under 5 eV.", "The absorption of a small sphere of it in water has no strong, clear peak between 0.5 and 5 eV, but rises to 59 μm² per μm³ by 5 eV. The sphere's plasmon needs ε₁ near −3.5 and a small ε₂.", "From 2.40 eV to 2.99 eV, ε₁ is negative for one polarisation and positive for another, and that is the widest of several such stretches. But to count as hyperbolic it has to be larger in size than ε₂ in both, and no such range is 0.05 eV wide. Within that stretch it comes nearest at 2.70 eV, where ε is 1.7 + 15i across c and −1.6 + 14i along c."]}, "run_times": {"this_property": ["r²SCAN single point with independent-particle optics (5 atoms, 640 k-points, 320-point k-mesh for the optics, 89 bands, k·p interpolation between the k-points): 31 s on 4 vCPUs (Intel Xeon)."]}}